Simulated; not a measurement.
{"formula": "RbPbFeBr5", "space_group": "C2/c", "property": "magnetic ground state among collinear orders", "method": {"name": "r²SCAN+U+rVV10 (U = 2.5 eV on Fe)", "program": "dft", "known_error": "On oxides and halides with a U in our tests, it told rightly whether a magnet has a net moment or is an antiferromagnet in 158 of 184, missed measured ordered moments by 0.3 μB on average, and gave an order to 10 of 11 that really have none. Its competing phases and elements may have used any of our builds. Put on one zero, their energies agreed within 0.13 meV per atom in nine of ten, but about one magnetic run in fifty ended in another state."}, "notes": ["The moments are spins alone, and a site's is that within a sphere whose radius is about 0.4 of its atom's shortest bond.", "The values with spin–orbit coupling rest on a further run, with no atom moved and the spins started along c. All the others leave it out.", "In our tests on five chlorides and bromides, the gap in r²SCAN with a U was up to 1.5 eV too narrow.", "With spin–orbit coupling a gap in r²SCAN+U+rVV10 is usually too narrow, so it needn't be nearer the real one than the gap without."], "caution": "Some of these results are doubtful; see the notes after them.", "structure": {"cell": {"a": 9.449, "b": 12.89, "c": 10.316, "beta": 113.09}, "sites": [["Rb", "4e", 0, 0.3598, 0.25], ["Pb", "4a", 0, 0, 0], ["Fe", "4e", 0, 0.6842, 0.25], ["Br", "4e", 0, 0.1033, 0.25], ["Br", "8f", 0.1265, 0.2118, 0.6264], ["Br", "8f", 0.1719, 0.4252, 0.948]], "relaxed_in": "r²SCAN+U+rVV10 (U = 2.5 eV on Fe)", "starting_structure": "a calculated one from the Alexandria database"}, "values": {"magnetic_order": "antiferromagnetic", "kind_of_order_is_decided_in_this_method": true, "net_moment_μB_per_formula_unit": 0.0, "site_moments_μB": {"Fe": [3.56, -3.56]}, "with_spin_orbit": {"sizes_of_spin_moments_μB": {"Fe": 3.56}}, "without_it_on_the_same_k_points": {"sizes_of_spin_moments_μB": {"Fe": 3.56}}, "list_of_orders": [{"order": "spins opposed in half of the Fe–Fe pairs at 5.72 Å and none at 7.01 Å", "energy_meV_per_magnetic_atom": -0.8}, {"order": "spins opposed in none of the Fe–Fe pairs at 5.72 Å and all at 7.01 Å", "energy_meV_per_magnetic_atom": -0.7}, {"order": "the ground state's order (spins opposed in all of the Fe–Fe pairs at 5.72 Å and all at 7.01 Å)", "energy_meV_per_magnetic_atom": -0.7}, {"order": "spins opposed in half of the Fe–Fe pairs at 5.72 Å and half at 7.01 Å", "energy_meV_per_magnetic_atom": -0.6}, {"order": "parallel spins", "energy_meV_per_magnetic_atom": 0}]}, "ground_state": {"method": "r²SCAN+U+rVV10", "program": "dft", "energy_above_hull_meV_per_atom": 74}, "notes_on_the_results": {"notes": ["By their coarse meshes of k-points, the list's energies can be several meV off.", "The lowest orders that were compared lie within 1 meV per magnetic atom of each other, so in this method the crystal would order only below about 10 K, if at all, unless other pairs of spins couple more strongly.", "Spins are opposed in all of the Fe–Fe pairs at 5.72 Å and in all at 7.01 Å. The spins form alternating (001) layers, 4.7 Å apart.", "This is the lowest state found from ten collinear starts. The list's distances and energies, per Fe, are from rougher runs with fewer k-points, on the structure relaxed from parallel spins. With the full k-points, and relaxed only where that promised a gain, this state lies 0.7 meV per Fe below parallel spins. Relaxing this order promised next to no gain, so its structure is the one to which the parallel start relaxed. The order that is lowest in the list has no final run to set against this one, so the pattern of the opposed spins is in doubt. The list leaves out further states, from −0.6 up.", "The electrons with a U may settle in several states, and this is the lowest that a search found in this cell."]}}